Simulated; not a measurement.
{"capacitor": "A film of polar (Pca2₁) Hf₀.₅Zr₀.₅O₂ (001), 8 cation planes thick, at the polar bulk's lattice, between VO₂-ended SrVO₃(001) electrodes", "model": "It's a periodic stack at 0 K, which starts as one domain with abrupt, coherent interfaces, though the search may move their outermost anions. One slab of the electrode joins the film's top to the next image's bottom, which shorts the capacitor. The cell's area is 26.4 Å², each plane has 2 of the film's cations, and the electrodes are strained onto it. The alloy is one ordered arrangement, with the same composition in every layer, so its gap can differ from a random alloy's. Unless a change is named, the film starts stoichiometric, with each face ending in half of a plane of O, one for each outermost cation. Polarisation is counted from the cubic fluorite's, with every O kept between its two planes of cations.", "method": "Plane-wave PAW DFT in VASP 6.6.1 at 520 eV, with 6 irreducible k-points, Gaussian smearing of 0.15 eV and no spin. For each face the learned potential PET-MAD proposed structures, from a basin-hopping search of the registry and the outermost atoms' places, at one orientation of the electrode. Where it found several low ones, they were ranked by three DFT steps each, in a film of 6 cation planes whose middle was held as in the bulk. The whole stack's atoms and its third cell vector were then relaxed in r²SCAN+rVV10, with PET-MAD proposing the steps. Every other method is a single point on that structure. A barrier is the distance from the Fermi level to the film's band edge, extrapolated to its outermost cations along the straight line of the electrostatic potential at its middle's atoms, whose slope is the field. In a polar (001) fluorite that line is fitted with a tail from each face, which falls to 31% a plane, so its field is the one that the middle would have without the faces' distortions. r²SCAN+rVV10's edges are those of a crystal that repeats the film's middle, on a Γ-centred mesh and without spin–orbit coupling. Each other method's edges are those, moved by its difference from r²SCAN+rVV10 in the bulk. r²SCAN+rVV10, PBEsol, LDA and RPBE, whose gaps are too small, are each self-consistent in the whole stack. The values with HSE06's edges keep r²SCAN+rVV10's potential and Fermi level in the stack. The polarisation is the Berry phase of the crystal that repeats the middle, and the displacement field adds the electrons' response to the film's field, by PBEsol's optical permittivity. A layer's offset is null where it lacks a fifth or more of the bulk's anions. A contact is a pair within 1.2 times the sum of its covalent radii, and isn't a bond where anions lie between two metals.", "known_errors": "These ideal interfaces miss our marks against measured ones, which are rough, oxidised and full of defects. Our 52 barriers with HSE06's edges are a mean of 0.6 eV (28%) off, counting three that we couldn't calculate as wholly wrong, and their changes between electrodes 0.47 eV (94%), with 71% of signs right. In GaN the Fermi level always came out too near the valence band, by up to 1.2 eV. In our own tests, HSE06 in the whole stack differed from its edges alone by a mean of 0.15 eV, and by up to 0.7 (25%). An electrode twice as thick moved two stacks' barriers by up to 0.07 eV (3%), and Quantum ESPRESSO matched VASP's PBEsol barriers to a mean of 0.01 eV (under 1%). The barriers' changes on switching also miss our mark. Eight are a mean of 0.7 eV (130%) from measured ones, which is worse than guessing no change. SrRuO₃'s screening length on BaTiO₃ is 2.1 and 3.4 times two measured ones. An electrode twice as thick moved two stacks' changes by 0.05 eV (14 and 10%). Faces of nearly the same energy can have very different barriers, and the search can miss a lower one. Between HfO₂, Hf₀.₅Zr₀.₅O₂ and ZrO₂ on one electrode, beyond the usual shift between those films, 30% of the barriers differed by over 0.25 eV (14% of their mean), and the worst by 2.5 eV, which can reverse the change on switching. So such a difference may come from the face that was found, and not from the film or electrode.", "numerical_checks": "The relaxation took 9 DFT points, and left a largest force of 0.024 eV/Å. With the faces' tails fitted, r²SCAN+rVV10's voltage across the film, as the top's barrier less the bottom's, is 0.34 V, where a plain line gives 0.05. A single point with spin ended with moments of up to 1.23 µB, on V, and an energy 1.228 eV a cell lower. A finer k-mesh moves PBEsol's barriers by up to 0.010 eV (0.2% of its gap), and the voltage across the film from 0.350 to 0.359 V (by 2%). Spin moves r²SCAN+rVV10's barriers by up to 0.538 eV (11.7% of its gap), and the voltage across the film from 0.337 to 0.629 V (by 87%).", "doubts": ["The electrode is strained by up to 6.8%."], "the_film's_bulk": {"lattice": "stress-free", "atoms_in_its_cell": 12, "that_cell's_r²SCAN+rVV10_edges_A": [5.245, 5.035, 5.057], "angles_deg": [90.0, 90.0, 90.0], "gaps_eV": {"r²SCAN+rVV10": 4.59, "PBEsol": 4.03, "LDA": 3.97, "RPBE": 4.14, "TASK": 5.33, "HSE06": 5.75}, "the_polar_phase's_r²SCAN+rVV10_polarisation_across_the_film_uC_per_cm2": 54.7, "its_PBEsol_optical_permittivity": 5.22}, "the_electrodes": {"crystal": "cubic perovskite SrVO₃", "face": "VO₂-ended SrVO₃(001)", "r²SCAN+rVV10_bulk_a_b_c_A": [3.82, 3.82, 3.82], "principal_strains_to_fit_the_film_percent": [-2.9, -6.8], "atomic_planes": 7, "atoms_in_its_first_plane": {"O": 4, "V": 2}}, "on_switching": {"about": "The downward state is the upward one inverted. Each polarity has its own lowest interfaces, so these include any change in their bonding or registry, which a real electrode may not follow. The effective screening length is ε₀ times the barrier's change over the displacement field's, and is negative where that bonding outweighs the imperfect screening.", "either_electrode": {"electron_barrier_with_the_polarisation_pointing_away_less_towards_it_eV": {"r²SCAN+rVV10": -0.34, "PBEsol": -0.35, "LDA": -0.35, "RPBE": -0.36, "the_methods_agree_in_sign": "yes", "PBEsol_on_a_finer_k-mesh": -0.36, "r²SCAN+rVV10_with_spin": -0.63}, "r²SCAN+rVV10_effective_screening_length_A": -0.026}}, "polarised_upwards": {"outcome": "It stays polar, with 104% of the bulk's polarisation across its middle.", "between_the_outermost_cation_planes_A": 17.57, "barriers_at_the_bottom_and_top_eV": {"HSE06's edges on r²SCAN+rVV10's line-up": {"for_electrons": [2.98, 3.31], "for_holes": [2.8, 2.46]}, "r²SCAN+rVV10": {"for_electrons": [2.55, 2.89], "for_holes": [2.06, 1.72]}, "PBEsol": {"for_electrons": [2.21, 2.56], "for_holes": [1.83, 1.48]}, "LDA": {"for_electrons": [2.21, 2.55], "for_holes": [1.79, 1.44]}, "RPBE": {"for_electrons": [2.29, 2.65], "for_holes": [1.87, 1.51]}, "PBEsol_on_a_finer_k-mesh": {"for_electrons": [2.21, 2.57], "for_holes": [1.83, 1.47]}, "r²SCAN+rVV10_with_spin": {"for_electrons": [2.8, 3.43], "for_holes": [1.81, 1.18]}}, "upward_field_in_the_film_MV_per_cm": {"r²SCAN+rVV10": 1.9, "PBEsol": 2.0, "LDA": 2.0, "RPBE": 2.0}, "r²SCAN+rVV10_in_the_middle": {"upward_polarisation_of_its_structure_at_no_field_uC_per_cm2": 56.9, "upward_displacement_field_uC_per_cm2": 57.7, "strain_across_the_film_percent": -0.2}, "r²SCAN+rVV10_cation_planes_from_the_bottom": {"height_A": [0.0, 2.53, 5.07, 7.6, 10.12, 12.65, 15.15, 17.57], "cations'_offset_above_their_layer's_anions_A": [null, 0.27, 0.3, 0.3, 0.3, 0.31, 0.34, null], "that_offset_in_the_bulk_A": [0.29, 0.29, 0.29, 0.29, 0.29, 0.29, 0.29, 0.29], "states_at_the_Fermi_level_per_eV_and_cation": [0.042, 0.0021, 0.00011, 1.1e-05, 2.2e-05, 0.00026, 0.0046, 0.048], "cations'_mean_Bader_charge_e": [2.66, 2.67, 2.67, 2.67, 2.67, 2.67, 2.68, 2.65]}, "r²SCAN+rVV10_interfaces": {"bottom": {"outermost_cations_to_the_electrode's_first_plane_A": 2.62, "that_plane's_buckling_A": 0.96, "outermost_non-metals'_heights_beyond_those_cations_A": {"O": [1.03, 1.03]}, "contacts_from_the_film_to_the_electrode": [{"pair": "O–V", "per_nm2": 7.6, "shortest_and_mean_A": [1.79, 1.79]}, {"pair": "Hf–O", "per_nm2": 3.8, "shortest_and_mean_A": [2.36, 2.36]}, {"pair": "Zr–O", "per_nm2": 3.8, "shortest_and_mean_A": [2.47, 2.47]}, {"pair": "Zr–V", "per_nm2": 11.4, "shortest_and_mean_A": [3.26, 3.58]}, {"pair": "Hf–V", "per_nm2": 11.4, "shortest_and_mean_A": [3.26, 3.56]}], "Bader_charge_of_the_electrode's_nearer_half_e_per_nm2": 0.27, "outermost_non-metals'_mean_Bader_charges_e": {"O": -1.14}, "search": "PET-MAD relaxed 192 structures, and DFT tried 4. In J/m² over the chosen one they had 0.02, 0.02, 0.00, 0.16 in r²SCAN+rVV10, roughly, and -0.13, -0.13, 0.00, 0.00 on PET-MAD."}, "top": {"outermost_cations_to_the_electrode's_first_plane_A": 1.92, "that_plane's_buckling_A": 0.62, "outermost_non-metals'_heights_beyond_those_cations_A": {"O": [0.13, 0.14]}, "contacts_from_the_film_to_the_electrode": [{"pair": "O–V", "per_nm2": 7.6, "shortest_and_mean_A": [1.99, 1.99]}, {"pair": "Hf–O", "per_nm2": 11.4, "shortest_and_mean_A": [2.27, 2.4]}, {"pair": "Zr–O", "per_nm2": 11.4, "shortest_and_mean_A": [2.29, 2.41]}, {"pair": "Zr–V", "per_nm2": 15.1, "shortest_and_mean_A": [2.99, 3.3]}, {"pair": "Hf–V", "per_nm2": 15.1, "shortest_and_mean_A": [3.0, 3.3]}, {"pair": "Zr–Sr", "per_nm2": 3.8, "shortest_and_mean_A": [4.15, 4.15]}, {"pair": "Hf–Sr", "per_nm2": 3.8, "shortest_and_mean_A": [4.15, 4.15]}], "Bader_charge_of_the_electrode's_nearer_half_e_per_nm2": -2.99, "outermost_non-metals'_mean_Bader_charges_e": {"O": -1.28}, "search": "PET-MAD relaxed 192 structures, and DFT tried 2. In J/m² over the chosen one they had 0.00, 0.33 in r²SCAN+rVV10, roughly, and 0.00, 0.21 on PET-MAD."}}, "r²SCAN+rVV10_structure": {"formula": "O54Zr8Hf8V8Sr6", "cell_A": [[0.002, 5.035, 0.0], [-5.245, 0.0, 0.0], [-0.853, -2.487, 34.274]], "atoms_x_y_z_A": "O -3.24 1.34 -6.77; O -0.61 1.10 -6.77; V -2.04 5.01 -6.68; V -4.66 2.46 -6.67; O -3.47 3.86 -6.61; O -0.85 3.62 -6.61; Sr -4.75 4.94 -4.74; Sr -2.13 2.54 -4.73; O -2.01 0.18 -4.66; O -4.65 2.27 -4.65; O -0.81 3.60 -3.07; O -3.44 3.90 -3.06; V -2.11 4.97 -2.65; V -4.73 2.52 -2.64; O -2.95 1.50 -2.20; O -0.32 0.97 -2.11; O -4.63 3.30 -1.03; O -1.99 4.23 -1.03; Hf -0.21 4.93 -0.01; Zr -2.83 2.60 0.01; O -1.82 1.02 0.76; O -4.45 1.47 0.79; O -3.85 3.96 1.23; O -1.21 3.59 1.24; Zr -2.47 4.99 2.53; Hf -5.09 2.60 2.53; O -3.34 1.64 3.24; O -0.71 0.93 3.27; O -4.06 3.99 3.77; O -1.41 3.60 3.77; Hf -0.18 4.96 5.07; Zr -2.80 2.62 5.08; O -1.95 0.89 5.74; O -4.58 1.62 5.76; O -3.88 3.99 6.32; O -1.23 3.58 6.32; Zr -2.47 4.97 7.60; Hf -5.09 2.63 7.60; O -3.32 1.67 8.25; O -0.69 0.92 8.28; O -1.39 3.59 8.85; O -4.04 4.00 8.86; Hf -0.19 4.96 10.12; Zr -2.81 2.62 10.13; O -1.97 0.88 10.76; O -4.59 1.65 10.79; O -3.89 4.00 11.39; O -1.24 3.58 11.39; Hf -5.08 2.63 12.64; Zr -2.46 4.97 12.65; O -3.28 1.70 13.24; O -0.65 0.87 13.26; O -1.37 3.56 13.92; O -4.02 4.02 13.93; Hf -0.20 4.96 15.14; Zr -2.82 2.60 15.15; O -2.08 0.75 15.60; O -4.70 1.76 15.62; O -3.95 4.04 16.46; O -1.29 3.53 16.46; Zr -2.45 4.99 17.57; Hf -5.07 2.58 17.57; O -3.08 1.93 17.70; O -0.46 0.63 17.71; O -3.87 4.07 19.12; O -1.23 3.46 19.12; V -0.26 0.05 19.60; V -2.88 2.45 19.61; O -4.49 1.58 19.73; O -1.87 0.92 19.74; O -2.87 2.64 21.53; O -0.25 4.90 21.53; Sr -2.96 0.02 21.69; Sr -0.33 2.48 21.69; O -1.70 1.14 23.52; O -4.32 1.37 23.53; V -2.90 2.52 23.61; V -0.28 5.02 23.61; O -4.10 3.88 23.64; O -1.48 3.66 23.64; O -2.90 2.45 25.58; O -0.27 0.05 25.58; Sr -2.87 5.02 25.60; Sr -0.25 2.52 25.60"}}, "notes_on_the_results": {"doubts": ["In this stack, the bottom electrode's plane 1, counted from the film, rearranged, with atoms 0.5 Å (rms) from its crystal's sites.", "In this stack, the top electrode's plane 1, counted from the film, rearranged, with atoms 0.5 Å (rms) from its crystal's sites.", "In this stack, spin moves r²SCAN+rVV10's barriers by up to 0.538 eV (11.7% of its gap), and the voltage across the film from 0.337 to 0.629 V (by 87%)."]}, "run_times": ["r²SCAN+rVV10 relaxation of the film's bulk crystal in VASP (12 atoms): 974 s on 32 vCPUs (AMD EPYC).", "r²SCAN+rVV10, PBEsol, LDA, RPBE, TASK band edges of the film's bulk crystal in VASP (12 atoms): 110 s on 32 vCPUs (AMD EPYC).", "HSE06 band edges of the film's bulk crystal in VASP (12 atoms): 2,856 s on 32 vCPUs (AMD EPYC).", "r²SCAN+rVV10 Berry phases and PBEsol optical permittivity of the film's bulk crystal in VASP (12 atoms): 1,084 s on 32 vCPUs (AMD EPYC).", "r²SCAN+rVV10 relaxation of an electrode's bulk crystal in VASP (5 atoms): 609 s on 16 vCPUs (AMD EPYC).", "search for an interface's structure with the learned potential PET-MAD, 2 runs (60 atoms): 338 to 485 s each on 32 vCPUs (AMD EPYC, Intel Xeon).", "first relaxation of a capacitor with the learned potential PET-MAD, 6 runs (72 to 84 atoms): 18 to 23 s each on 8 vCPUs (AMD EPYC).", "r²SCAN+rVV10 relaxation of a capacitor in VASP, with steps from PET-MAD, 6 runs (72 to 84 atoms): 1,161 to 3,077 s each on 32 vCPUs (AMD EPYC, Intel Xeon).", "r²SCAN+rVV10 single point of a capacitor in VASP, with Bader charges by critic2 (84 atoms): 994 s on 32 vCPUs (AMD EPYC).", "PBEsol, LDA, RPBE single points of a capacitor in VASP (84 atoms): 578 s on 32 vCPUs (AMD EPYC).", "PBEsol single point of a capacitor in VASP (84 atoms): 1,112 s on 32 vCPUs (AMD EPYC).", "r²SCAN+rVV10 single point of a capacitor with spin in VASP (84 atoms): 1,222 s on 32 vCPUs (AMD EPYC).", "single points of a capacitor in VASP, with no result: 1,159 s on 32 vCPUs (AMD EPYC).", "r²SCAN+rVV10 band edges and Berry phase of a crystal that repeats the film's middle in VASP (12 atoms): 91 s on 32 vCPUs (AMD EPYC)."]}